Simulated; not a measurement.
{"formula": "La2CoAg", "space_group": "P2_1/m", "property": "magnetic ground state among collinear orders", "method": {"name": "r²SCAN", "program": "dft", "known_error": "On metals of V to Ni other than oxides and halides in our tests, it told rightly whether a magnet has a net moment or is an antiferromagnet in 82 of 96, made strong magnets' net moments 14% too large on average, and gave moments to 13 of 22 that have no magnetic order. Its competing phases and elements may have used any of our builds. Put on one zero, their energies agreed within 0.13 meV per atom in nine of ten, but about one magnetic run in fifty ended in another state."}, "notes": ["The moments are spins alone, and a site's is that within a sphere whose radius is about 0.4 of its atom's shortest bond.", "A label such as La1 counts that element's sites, in the structure's order.", "r²SCAN puts the magnetic metals Cr, Fe and Co too low in energy beside many of their compounds, so one that has been made can seem unstable, most of all where that element is among its competing phases.", "Plain r²SCAN's moments in the antiferromagnetic metals that we tested were about right where the measured ones are large, but 1 to 2 μB too high where those are about 2 μB or less. Plain r²SCAN also gives moments, small or large, to many metals that have no magnetic order."], "caution": "Some of these results are doubtful; see the notes after them.", "structure": {"cell": {"a": 5.885, "b": 4.582, "c": 8.315, "beta": 112.46}, "sites": [["La", "2e", 0.02, 0.25, 0.2706], ["La", "2e", 0.5649, 0.25, 0.8435], ["Co", "2e", 0.1357, 0.25, 0.9618], ["Ag", "2e", 0.6217, 0.25, 0.4654]], "relaxed_in": "r²SCAN", "starting_structure": "a calculated one from the Alexandria database"}, "values": {"magnetic_order": "antiferromagnetic", "kind_of_order_is_decided_in_this_method": true, "net_moment_μB_per_formula_unit": 0.0, "site_moments_μB": {"La1": [0.21, -0.21], "La2": [0.08, -0.08], "Co": [1.16, -1.16]}, "list_of_orders": [{"order": "the ground state's order (spins opposed in none of the Co–Co pairs at 3.00 Å, all at 4.69 Å and none at 7.58 Å)", "energy_meV_per_magnetic_atom": -63}, {"order": "spins opposed in none of the Co–Co pairs at 3.00 Å, all at 4.69 Å and all at 7.58 Å", "energy_meV_per_magnetic_atom": -38}, {"order": "spins opposed in none of the Co–Co pairs at 3.00 Å, none at 4.69 Å and all at 7.58 Å", "energy_meV_per_magnetic_atom": -13.0}, {"order": "spins opposed in half of the Co–Co pairs at 3.00 Å, half at 4.69 Å and half at 7.58 Å", "energy_meV_per_magnetic_atom": -3.6}, {"order": "parallel spins on Co", "energy_meV_per_magnetic_atom": 0}, {"order": "spins opposed in all of the Co–Co pairs at 3.00 Å, none at 4.69 Å and none at 7.58 Å (0.7 μB on Co)", "energy_meV_per_magnetic_atom": 25}]}, "ground_state": {"method": "r²SCAN", "program": "dft", "energy_above_hull_meV_per_atom": 68}, "notes_on_the_results": {"notes": ["By their coarse meshes of k-points, the list's energies can be several meV off.", "Learned potentials relaxed some other structures of this formula and put them higher, and DFT didn't calculate them, so one may still be lower.", "Spins are parallel out to 4.58 Å, and opposed in all of the Co–Co pairs at 4.69 Å and in all at 5.88 Å. The spins form alternating (102) layers, 2.7 Å apart.", "This is the lowest state found from 19 collinear starts. The list's distances and energies, per Co, are from rougher runs with fewer k-points, on one structure close to the final one. With the two compared states relaxed and with the full k-points, this state lies 41 meV per Co below the state without moments. The list leaves out further states, from +26 up."]}}